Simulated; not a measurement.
{"formula": "Tb2Ti2O7", "space_group": "Fd-3m", "property": "effective masses", "method": {"name": "r²SCAN without spin–orbit coupling or phonons, as the bare bands' conductivity masses, averaged over each edge's carriers at 300 K", "program": "Our DFT code and BoltzTraP2 26.3.1", "known_error": "We have no test with 4f electrons in the core, and in our tests against HSE06 with spin–orbit coupling, r²SCAN's mean masses were 8% off for the electrons of 12 semiconductors and 13% off for the holes of nine, which were mostly too light."}, "notes": ["The distance to the next band is the least at one k-point, among the states within 0.1 eV of the edge.", "Real 4f levels, which are left out, can lie within the gap, and then take the place of a band edge.", "The remaining notes are on the crystal's structure and ground state.", "A real form can lie above another if it is made at high pressure or temperature. DFT can also misrank two forms, as r²SCAN puts rutile above anatase, and hcp Co above bcc.", "Tb is calculated as trivalent, with its 4f electrons held in the core, so their moment and levels are left out. Its PAW file is pslibrary's, regenerated with an added f projector that was set by agreement with VASP.", "Tb's filled 4f level can really lie above the anions' bands, and narrow the gap greatly.", "The gap in r²SCAN is usually too narrow, unless a real 4f level lies inside it."], "values": {"electron_mass_mₑ": 1.2, "electron_density_of_states_mass_mₑ": 1.7, "effective_density_of_conduction_states_at_300_K_per_cm3": 5.6e+19, "conduction_bottom_at": "Γ", "distance_to_the_next_conduction_band_eV": 0.0, "hole_mass_mₑ": 1.3, "hole_density_of_states_mass_mₑ": 5.4, "effective_density_of_valence_states_at_300_K_per_cm3": 3.1e+20, "valence_top_at": "X", "distance_to_the_next_valence_band_eV": 0.0}, "structure": {"origin_choice": 2, "cell": {"a": 10.119}, "sites": [["Tb", "16c", 0, 0, 0], ["Ti", "16d", 0.5, 0.5, 0.5], ["O", "8a", 0.125, 0.125, 0.125], ["O", "48f", 0.4208, 0.125, 0.125]], "relaxed_in": "r²SCAN", "starting_structure": "a calculated one from the Materials Project"}, "ground_state": {"method": "r²SCAN", "program": "our DFT code", "energy_above_hull_meV_per_atom": 16, "magnetic_order_without_4f_moments": "none"}, "notes_on_the_results": {"notes": ["Two bands meet at the conduction bottom.", "Two bands meet at the valence top.", "The remaining notes are on the crystal's structure and ground state.", "The crystal lies 16 meV per atom above another structure of this formula, one from the Materials Project in space group P2_1."]}, "run_times": {"this_property": ["Our DFT code, r²SCAN single point with band energies, 2 runs (22 atoms, 4×4×4 k-mesh): 11 s (bands at 1 k-point) and 21 s (bands at 16 k-points) on 4 vCPUs (AMD EPYC).", "Our DFT code, r²SCAN single point with band energies, 5 runs (22 atoms, 4×4×4 k-mesh): from 9 s (bands at 42 k-points) to 22 s (bands at 320 k-points) on 16 vCPUs (AMD EPYC), summing to 76 s.", "BoltzTraP2, band interpolation and Boltzmann transport (22 atoms, 13 bands, 313 irreducible k-points): 17 s on 4 vCPUs (AMD EPYC).", "Together these used 24 vCPU-minutes."]}}